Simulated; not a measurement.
{"formula": "AcAgHg2F8", "space_group": "I-4m2", "property": "refractive index and optical absorption", "method": {"name": "r²SCAN by independent particles, moved to HSE06's gap, without excitons, local fields, phonons or spin–orbit coupling", "program": "dft", "known_error": "In our tests on 54 crystals with direct gaps over 1.2 eV, it missed the refractive index measured below the gap by 3% on average, while Abbe numbers were about a quarter too high, and absorption near the edge was often only half the measured."}, "notes": ["The onsets share the error of HSE06's gap. In our tests on 80 compounds of Cu or Ag, HSE06 missed the measured gap by 0.35 eV on average, and was usually too narrow.", "The remaining notes are on the crystal's structure and ground state.", "r²SCAN puts Cu's and Ag's filled d levels too high, so such a compound's gap is typically 1 to 2 eV too narrow, and can close.", "With spin–orbit coupling a gap in r²SCAN is usually too narrow, so it needn't be nearer the real one than the gap without."], "caution": "Some of these results are doubtful; see the notes after them.", "values": {"refractive_index_at_long_wavelengths": 1.67, "electronic_permittivity": 2.79, "refractive_index_at_589_nm": 1.69, "refractive_index_at_589_nm_by_polarisation": {"across c": 1.7, "along c": 1.69}, "birefringence_at_long_wavelengths": 0.002, "birefringence_at_589_nm": 0.003, "abbe_number": null, "onset_of_direct_absorption_at_1_per_μm_eV": 3.61, "onset_above_band_gap_eV": 1.1, "onset_of_direct_absorption_at_10_per_μm_eV": 5.65, "direct_absorption_at_589_nm_per_μm": 0, "efficiency_of_an_ideal_solar_cell_0.5_μm_thick_by_direct_absorption_percent": 2.4}, "structure": {"cell": {"a": 5.744, "c": 11.277}, "sites": [["Ag", "2a", 0, 0, 0], ["Hg", "2b", 0, 0, 0.5], ["Hg", "2c", 0, 0.5, 0.25], ["Ac", "2d", 0, 0.5, 0.75], ["F", "16j", 0.2352, 0.2463, 0.3733]], "relaxed_in": "r²SCAN", "starting_structure": "a calculated one from the Alexandria database"}, "ground_state": {"method": "r²SCAN", "program": "dft", "energy_above_hull_meV_per_atom": 56, "magnetic_order": "none"}, "notes_on_the_results": {"notes": ["Every transition is moved up by 1.50 eV, which makes the least direct gap 2.53 eV, as in HSE06. The band gap in HSE06 is 2.51 eV, and without phonons nothing is absorbed between the two.", "The transition across r²SCAN's least direct gap, at Γ, is forbidden or nearly so: its Kane energy 2|p|²/m is under 0.01 eV. The first transition at that point whose mean Kane energy is 1 eV or more lies 2.89 eV higher.", "Direct absorption that is under 1 per μm, but can still matter in a thick piece, begins at the least direct gap of 2.53 eV.", "Some polarisation reaches 1 per μm at 3.57 eV, and at 3.80 eV all of them do, a spread of 0.23 eV. By axis, it is first reached at 3.57 eV across c and 3.80 eV along c.", "Up to 10 eV, the mean ε₂, smoothed by 0.1 eV, has peaks of 1.7 at 7.2 eV and 1.9 at 9.0 eV.", "The mean index rises by 0.0205 from 656 to 486 nm, for an Abbe number of 33.9, which doesn't count, since the crystal absorbs at or near those wavelengths.", "Sunlight (AM1.5G) offers 6.1 mA/cm² above the band gap of 2.51 eV, of which a film 500 nm thick on a mirror, with no reflection at its front, absorbs 1.2. With only the radiative loss of a perfect absorber with that gap, a film's efficiency would be 2.4%. That is as uncertain as the absorption near the edge.", "The shift exceeds the gap that it corrects, so the strength of the absorption near the edge is uncertain. If p, d or f levels of Hg form a band edge, spin–orbit coupling mixes them, which can brighten a weak or forbidden transition, though not one that parity forbids, and can shrink the spread between polarisations.", "Spin–orbit coupling, which is left out, narrows the least direct gap by 0.17 eV, and may move the onsets by as much."]}, "run_times": {"this_property": ["HSE06 single point with band energies (12 atoms, 75 k-points, bands at 4 k-points): 63 s on 16 vCPUs (Intel Xeon).", "r²SCAN single point with independent-particle optics, 2 runs (12 atoms, 5×5×5 k-mesh): 28 s (1 k-point for the optics, 29 empty bands) and 3.0 min (51 empty bands, k·p interpolation between the k-points) on 4 vCPUs (Intel Xeon).", "Together these used 31 vCPU-minutes."]}}